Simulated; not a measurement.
{"material": "amorphous Sn₄₁In₂₉Ga₂₃Zr₇ oxide", "family": "amorphous oxide semiconductors", "design": {"base": "Sn", "second": "In", "second_percent": 29, "third": "Zr", "third_percent": 7, "fourth": "Ga", "fourth_percent": 23}, "nominal_atomic_percent": {"Ga": 8.39, "In": 10.58, "O": 63.5, "Sn": 14.96, "Zr": 2.55}, "method": "One cell of this glass, which learned potentials quenched from the melt and DFT then relaxed. One cell's values scatter about the glass's. Springs kept the hot anions from pairing. So fast a quench leaves more disorder than a real glass has, and the composition may really crystallise or unmix. VASP then calculated the cells in r²SCAN+rVV10 at one k-point, without spin. A cell counts as relaxed if no force is over 0.15 eV/Å. A learned potential proposes how the ions follow a strain or a field, and directions in which it slides are pinned. That can leave one cell's modulus a fifth too high. The moduli are Voigt's averages, an upper bound. Neighbours are counted within 1.32 times the cation's usual distance to its three nearest anions, and their means are over the cations. The mean bond length averages each kind of bond's median. The formation energy is from the elements' crystals and molecules, whose runs had their own cutoff and k-meshes, with no correction. The electrons' responses are plain r²SCAN's. The spectrum is of independent electrons on a finer mesh, with the empty bands raised by HSE06's shift. Tauc's line is fitted where α is 30,000 to 200,000 per cm, and no gap is given where it ends well below the cells' lowest transitions. The index is at 633 nm, from ε∞ in a finite field, with that spectrum's dispersion.", "check_against_measurements": {"summary": "Against measurements on dense films and bulk glasses of oxides and oxynitrides, this method's mean error, and its root-mean-square error in a change, were: density 1% low and 5% (45 cases); Young's modulus 18% low and 21% (29 cases); index 1% high and 3% (34 cases); dielectric constant κ 3% low and 37% (76 cases); Tauc gap 13% low and 23% (31 cases, and 1 with no value). Over amorphous materials of all sorts, they were 1% high and 2% for 50 bond lengths, and 1% high and 13% for 53 coordination numbers. No formation energy or thermal conductivity was compared.", "properties": {"density": {"bar": "met", "least_change_taken_as_resolved": "12%"}, "Young's modulus": {"bar": "missed, with an error in a change of 21% (23% among films), against a bar of 11% and 64% for predicting no change", "least_change_taken_as_resolved": "26%"}, "refractive index": {"bar": "missed, with an error in a change of 4.1% among films, against a bar of 3.5% and 19% for predicting no change", "least_change_taken_as_resolved": "7%"}, "dielectric constant κ": {"bar": "missed, with an error in a change of 37% (45% among films), against a bar of 15% and 90% for predicting no change", "least_change_taken_as_resolved": "57%"}, "mean bond length": {"bar": "missed, with an error in a change of 2.7% among films, against a bar of 2% and 22% for predicting no change", "least_change_taken_as_resolved": "4%"}, "mean coordination number": {"bar": "missed, with an error in a change of 13% (15% among films), against a bar of 10% and 69% for predicting no change", "least_change_taken_as_resolved": "17%"}}}, "atoms_in_the_cell": {"Ga": 9, "In": 11, "O": 64, "Sn": 15, "Zr": 2}, "density_g_per_cm3": 6.133, "youngs_modulus_gpa": 103.478, "mean_coordination": 5.514, "mean_bond_length_angstrom": 2.065, "formation_energy_ev_per_atom": -1.903, "bulk_modulus_gpa": 92.49, "shear_modulus_gpa": 39.389, "failures": [], "structure_from_the_learned_potential": {"cubic_cell_side_angstrom": 10.99, "positions_angstrom": {"Ga": [[2.378, 7.124, 2.506], [4.864, 2.559, 10.515], [7.849, 10.551, 6.973], [2.393, 2.794, 7.981], [1.269, 9.21, 4.87], [5.576, 8.487, 7.316], [10.397, 8.584, 0.299], [3.915, 7.118, 5.427], [10.418, 9.692, 8.243]], "In": [[6.118, 9.765, 4.083], [9.307, 2.231, 7.115], [7.342, 2.86, 1.696], [6.742, 5.285, 6.715], [10.068, 2.433, 0.049], [5.675, 10.602, 9.925], [10.417, 5.364, 1.227], [1.833, 4.785, 5.847], [0.993, 10.515, 2.041], [2.168, 0.985, 10.573], [8.078, 7.854, 9.308]], "O": [[1.203, 4.155, 7.823], [10.654, 2.254, 5.507], [6.165, 1.533, 9.322], [6.471, 7.027, 7.921], [8.787, 5.693, 8.784], [9.442, 5.48, 3.118], [3.004, 2.668, 0.506], [10.513, 8.438, 5.091], [7.938, 10.944, 3.276], [6.937, 6.633, 10.706], [1.957, 10.752, 5.783], [9.528, 0.145, 7.491], [9.194, 8.409, 7.536], [2.091, 1.534, 2.963], [3.269, 5.951, 6.836], [4.932, 8.661, 10.304], [10.885, 3.327, 1.999], [6.042, 9.567, 1.981], [1.49, 5.626, 1.881], [6.614, 3.989, 8.331], [8.29, 1.297, 0.615], [0.102, 10.725, 3.984], [3.727, 7.651, 1.354], [9.783, 9.64, 1.777], [1.648, 8.675, 3.146], [6.656, 9.776, 8.13], [8.035, 8.185, 3.203], [6.84, 4.386, 3.44], [1.137, 8.986, 0.524], [4.508, 0.584, 7.098], [7.801, 9.649, 5.425], [3.379, 10.549, 9.633], [4.439, 10.948, 3.889], [1.235, 3.745, 4.107], [2.38, 7.217, 9.751], [1.673, 1.189, 8.472], [5.97, 6.536, 2.462], [9.773, 6.928, 0.108], [3.266, 6.199, 3.893], [8.708, 2.576, 3.437], [9.697, 3.039, 8.926], [5.148, 8.515, 5.492], [2.126, 7.866, 5.796], [5.628, 3.339, 5.881], [4.016, 2.966, 8.825], [8.137, 6.465, 5.591], [5.22, 1.037, 0.605], [7.295, 9.342, 10.818], [0.344, 4.268, 10.622], [0.331, 0.843, 0.43], [1.206, 9.37, 8.041], [0.247, 6.626, 7.873], [5.52, 5.961, 5.115], [5.977, 3.833, 0.259], [9.665, 9.417, 9.858], [7.326, 1.358, 6.487], [2.587, 2.687, 6.123], [8.439, 3.759, 5.821], [10.783, 5.327, 5.567], [8.632, 4.089, 0.456], [3.785, 8.774, 7.724], [2.963, 10.683, 1.213], [6.06, 1.932, 3.092], [3.848, 3.527, 2.812]], "Sn": [[5.813, 7.858, 0.92], [7.688, 6.314, 3.635], [9.911, 6.978, 6.33], [7.922, 10.468, 1.34], [7.346, 4.778, 10.028], [10.083, 3.849, 4.224], [4.908, 5.039, 3.442], [10.675, 4.896, 8.9], [7.109, 2.588, 4.704], [5.551, 2.217, 7.56], [2.986, 8.801, 10.809], [9.295, 9.614, 3.964], [2.174, 7.459, 7.842], [1.914, 3.584, 2.103], [2.852, 10.628, 7.62]], "Zr": [[1.434, 1.544, 4.893], [4.168, 1.1, 2.402]]}}, "structure_relaxed_by_dft": {"cubic_cell_side_angstrom": 10.971, "positions_angstrom": {"Ga": [[2.372, 7.11, 2.506], [4.845, 2.564, 10.5], [7.854, 10.508, 6.963], [2.371, 2.787, 7.948], [1.268, 9.192, 4.875], [5.572, 8.463, 7.315], [10.362, 8.588, 0.303], [3.916, 7.091, 5.431], [10.414, 9.689, 8.235]], "In": [[6.077, 9.79, 4.105], [9.283, 2.233, 7.107], [7.323, 2.872, 1.695], [6.755, 5.268, 6.7], [10.047, 2.43, 0.05], [5.667, 10.594, 9.901], [10.389, 5.366, 1.215], [1.842, 4.784, 5.806], [0.985, 10.512, 2.039], [2.164, 0.99, 10.54], [8.064, 7.85, 9.296]], "O": [[1.185, 4.151, 7.782], [10.643, 2.264, 5.51], [6.162, 1.542, 9.302], [6.473, 7.0, 7.912], [8.768, 5.68, 8.745], [9.423, 5.468, 3.104], [3.002, 2.668, 0.495], [10.493, 8.422, 5.079], [7.919, 10.947, 3.295], [6.911, 6.626, 10.688], [1.962, 10.731, 5.778], [9.534, 0.153, 7.455], [9.178, 8.409, 7.525], [2.075, 1.529, 2.939], [3.28, 5.916, 6.845], [4.93, 8.65, 10.289], [10.858, 3.316, 1.977], [6.018, 9.557, 2.013], [1.48, 5.615, 1.869], [6.599, 3.979, 8.315], [8.272, 1.308, 0.615], [0.098, 10.72, 3.992], [3.729, 7.631, 1.355], [9.769, 9.66, 1.78], [1.659, 8.672, 3.146], [6.668, 9.741, 8.142], [8.078, 8.155, 3.154], [6.836, 4.368, 3.432], [1.133, 8.964, 0.529], [4.525, 0.558, 7.1], [7.78, 9.598, 5.411], [3.377, 10.533, 9.612], [4.381, 10.939, 3.913], [1.232, 3.735, 4.082], [2.39, 7.193, 9.75], [1.654, 1.174, 8.445], [5.965, 6.515, 2.448], [9.726, 6.931, 0.1], [3.254, 6.165, 3.897], [8.705, 2.566, 3.427], [9.681, 3.029, 8.92], [5.14, 8.499, 5.483], [2.112, 7.818, 5.788], [5.61, 3.327, 5.856], [3.998, 2.949, 8.801], [8.13, 6.458, 5.575], [5.226, 1.033, 0.611], [7.282, 9.317, 10.834], [0.353, 4.28, 10.597], [0.33, 0.841, 0.419], [1.216, 9.334, 8.029], [0.245, 6.624, 7.875], [5.524, 5.945, 5.104], [5.956, 3.844, 0.265], [9.634, 9.436, 9.845], [7.31, 1.335, 6.468], [2.593, 2.674, 6.095], [8.415, 3.755, 5.818], [10.77, 5.329, 5.548], [8.616, 4.097, 0.445], [3.777, 8.745, 7.714], [2.96, 10.664, 1.208], [6.045, 1.912, 3.087], [3.837, 3.516, 2.802]], "Sn": [[5.81, 7.86, 0.929], [7.673, 6.309, 3.628], [9.898, 6.971, 6.325], [7.893, 10.475, 1.358], [7.32, 4.782, 10.007], [10.069, 3.847, 4.213], [4.907, 5.019, 3.436], [10.652, 4.886, 8.875], [7.103, 2.559, 4.695], [5.535, 2.217, 7.539], [2.984, 8.788, 10.796], [9.277, 9.6, 3.954], [2.175, 7.423, 7.838], [1.903, 3.576, 2.084], [2.855, 10.601, 7.604]], "Zr": [[1.425, 1.532, 4.876], [4.158, 1.098, 2.398]]}}, "run_times": ["melt and quench on the learned potential PET-MAD-S 1.6 (with VASP's single points, to correct its pressure), 6 runs (99 to 101 atoms): 2,142 to 5,296 s each on 16 vCPUs (AMD EPYC, Intel Xeon).", "r²SCAN+rVV10 relaxation in VASP, 6 runs (99 to 101 atoms): 685 to 3,977 s each on 16 vCPUs (AMD EPYC, Intel Xeon).", "r²SCAN response to a field in VASP, 4 runs (99 to 101 atoms): 1,060 to 3,186 s each on 16 vCPUs (AMD EPYC, Intel Xeon).", "r²SCAN+rVV10 force constants in VASP, 4 runs (99 to 101 atoms): 1,383 to 1,925 s each on 16 vCPUs (AMD EPYC, Intel Xeon).", "r²SCAN+rVV10 elastic constants in VASP, 6 runs (99 to 101 atoms): 2,493 to 3,435 s each on 16 vCPUs (AMD EPYC, Intel Xeon).", "HSE06 levels in VASP, 4 runs (99 to 101 atoms): 179 to 392 s each on 16 vCPUs (AMD EPYC, Intel Xeon).", "r²SCAN optical spectrum in VASP, 4 runs (99 to 101 atoms): 1,544 to 3,086 s each on 16 vCPUs (AMD EPYC, Intel Xeon)."]}